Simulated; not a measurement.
{"formula": "AgIr2F11", "space_group": "I4/mcm", "property": "phonon spectrum", "method": {"name": "harmonic phonons by finite displacements in r²SCAN", "program": "The DFT code for the forces and phonopy 4.13 for the interpolation, with our own scripts for the force constants and sums"}, "notes": ["The force constants are from frozen waves at 4 distinct wavevectors, on a superlattice that is at least 16 Å across.", "The k-mesh stands for a supercell 36 Å across, and not the 48 or more that we aim at in a metal, to keep within our limits on one calculation's memory and time.", "The zone's boundary is listed only where a wave doubles the cell.", "The dispersion's lines are in the reciprocal axes of the conventional cell, and run from Γ up to the wave that doubles the primitive cell. A point with * is interpolated, which is least sure for the lowest branches, and can make a real mode imaginary. Without the LO–TO splitting, its longitudinal modes may be too low at ζ = 0, and any interpolated point is less sure.", "A negative frequency is an imaginary one.", "Wavevectors q are in the reciprocal axes of the conventional cell.", "The values leave out spin–orbit coupling.", "The remaining notes are on the crystal's structure and ground state.", "The ground state's band edges weren't searched for again with spin–orbit coupling, so its gap with that may be too wide. The ground state's two gaps alone don't show whether spin–orbit coupling has inverted the bands.", "With spin–orbit coupling a gap in r²SCAN is usually too narrow, unless the bands are inverted, so it needn't be nearer the real one than the gap without.", "The magnetic orders were compared without spin–orbit coupling, which is strong on Ir, and can change which is lowest.", "r²SCAN can choose the wrong magnetic order, or give one to a crystal that really has none."], "caution": "Some of these results are doubtful; see the notes after them.", "structure": {"cell": {"a": 9.002, "c": 10.402}, "sites": [["Ag", "4a", 0, 0, 0.25], ["Ir", "8h", 0.1566, 0.6566, 0], ["F", "4d", 0, 0.5, 0], ["F", "8h", 0.3015, 0.8015, 0], ["F", "32m", 0.0544, 0.237, 0.3716]], "relaxed_in": "r²SCAN", "starting_structure": "a calculated one from the Alexandria database"}, "values": {"has_imaginary_modes": null, "most_imaginary_frequency_cm-1": null, "most_imaginary_at": null, "highest_frequency_cm-1": null, "optical_frequencies_at_gamma_cm-1": null, "frequencies_at_zone_boundary_cm-1": null, "dispersion_cm-1": null, "density_of_states": null, "mean_frequency_cm-1": null, "zero_point_energy_meV_per_atom": null, "vibrational_entropy_J_per_K_mol_atoms": null, "isochoric_heat_capacity_J_per_K_mol_atoms": null}, "ground_state": {"method": "r²SCAN", "program": "dft", "energy_above_hull_meV_per_atom": 26, "magnetic_order": "antiferromagnetic"}, "notes_on_the_results": {"notes": ["Harmonic force constants are symmetric, but those from this crystal's frozen waves depart from that by up to 1.7 eV/Å², where under 0.01 is usual. So the waves' forces are unsound, perhaps because the electrons didn't keep one state as the atoms moved, and they don't show whether the crystal would distort. None of the spectrum's numbers counts as a value.", "With so small a gap the electrons are smeared by 0.15 eV, as a metal's are, which can put some of them across it.", "The band gap in r²SCAN is too small for Born charges, so the LO–TO splitting is left out near Γ, and the top of each band of modes may be too low. So may the highest frequency, and any gap between the bands may be too wide or not be real.", "There are imaginary modes at 4 of the 4 wavevectors that were calculated. The lowest calculated mode is 872i cm⁻¹ at the zone-boundary point q = (0, 0, 1). It has 100% of its kinetic energy on F. F moves furthest.", "The sums over the modes don't count as values, since they need every mode to be real. With every imaginary mode, which is 14.2% of all, taken as a real one of the same size, the sums over the zone give a mean frequency of 299 cm⁻¹, a zero-point energy of 55.7 meV per atom, and at 298 K an entropy of 26.9 and a heat capacity of 20.2 J/(K·mol of atoms). The lowest gap in the spectrum runs from 464 to 535 cm⁻¹.", "In a magnet with a gap, an imaginary mode of over half the spectrum's highest frequency may mean that the electrons' calculated state is itself unstable, or nearly so, to another order of charges or orbitals. Its size may then be far off, and it needn't show that the real crystal distorts.", "The forces are those of its calculated antiferromagnetic order at 0 K.", "The remaining notes are on the crystal's structure and ground state.", "Without a U, the gap in r²SCAN of a compound with moments on an open d shell can be several times too narrow."], "on_the_method": {"known_error": "This calculation's forces are unsound, so the errors that the method had in our tests don't apply to it."}}, "run_times": {"this_property": ["r²SCAN single point, 56 runs (spin-polarised): from 66 s (56 atoms, 4×4×4 k-mesh) to 38 min (112 atoms, 32 k-points) on 16 vCPUs, summing to 14 h.", "phonopy, phonon spectrum and thermal properties from given force constants (28 atoms): 2 s on 4 vCPUs (AMD EPYC).", "phonopy, phonon density of states from given force constants (28 atoms): 2 s on 4 vCPUs (AMD EPYC).", "phonopy, phonon dispersion from given force constants (28 atoms): 1 s on 4 vCPUs (AMD EPYC).", "Together these used 232 vCPU-hours."]}}